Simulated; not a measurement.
{"material": "GaN with Sc on 50% of the cation sites, as a (0001) film at +3% biaxial strain", "wanted": "its permittivity, stiffness and piezoelectric constants", "series": ["GaN with n Sc on cation sites, in a cell of 48 formula units, as a film at +3% strain: the number n changes", "GaN with 24 Sc on cation sites, in a cell of 48 formula units, as a film: the strain changes"], "method": "Plane-wave PAW DFT in our DFT code, at 0 K, in a neutral periodic cell of 48 formula units, Ga24Sc24N48, with a smooth cutoff centred at 570 eV (510 in HSE06). Structures were searched with the learned potential PET-MAD, and relaxed on the forces of r²SCAN+rVV10. The cations are in one fixed quasi-random arrangement. The film is a bulk cell with no surfaces, whose plane is held at this strain from the same composition's stress-free wurtzite phase (positive is tensile). Its height is free. Values in r²SCAN, PBEsol and LDA are each relaxed again in that functional, on its own lattice. Gaps are between the last filled and the first empty level on four k-points that include Γ, after a search for lower electronic states, and HSE06's are on the r²SCAN+rVV10 structures. Optical permittivities and Born charges are by perturbation theory, on k-points that our DFT code refines. The ions' harmonic response, the stiffness and the Berry phases are by finite differences on a shifted 2×2×2 k-mesh.", "definitions": "Permittivities are relative and at fixed strain, stiffnesses are at fixed field, and piezoelectric constants are the proper ones. All are those of one domain, with no part from moving walls, hopping defects or a change of phase. Axis 3 is c, from a cation to the anion that it bonds along c, and the tensors are averaged about it. d33f = e33/C33 and e31f = e31 − e33·C13/C33 are a clamped film's, kt² = e33²/(e33² + ε₀·ε33·C33), and the sound speed is the longitudinal one at open circuit. Stiffnesses are the slopes of the stress in the strained state, and C13 is that of σ3. The effective polar frequency is that at which one vibration with all the Born charges' strength would give the ions' part of the permittivity. The shifts are means along axis 3, for a field or a strain along it, and linearity is tested only there. Coordinations are Hoppe's effective ones.", "known_errors": ["Mean errors of r²SCAN+rVV10 against measurements at room temperature, with marks that were set beforehand: undoped wurtzites' stiffness, 5% on 15 values (mark 10%); undoped wurtzites' piezoelectric constants, 17% on 6 values (mark 20%); undoped wurtzites' static permittivity, 8% on 5 values (mark 15%); d33 in wurtzite alloys other than AlScN, 57% on 4 values (mark 30%), which misses; their gain in d33, 37% on 6 changes with doping (mark 50%); wurtzites' optical permittivity, 12% on 11 values (mark 10%) and 37% on 5 changes with doping (mark 50%), which misses.", "For GaN alone, the sizes were off by these amounts: static permittivity +0 to +1% (2 values); stiffness −2 to +5% (5 values); optical permittivity +1% (1 value).", "Most alloys' measured values are films' or resonators', and laboratories differ by up to about half, so that error may not all be the method's. Strained films, GaN's piezoelectric constants and hosts other than AlN, GaN and ZnO weren't checked against measurements.", "Against denser k-meshes, in three alloys, the semilocal permittivities, stiffnesses and e33 moved by 0.2% at most, and the shears' e by under 2%.", "In 8 polar cells VASP, along our DFT code's patterns of shifts, differed on average by 12.6% in the ions' part of ε33, 1.2% in e33 and 0.3% in C33.", "In 12 nitride alloys, the standard deviation between two or three quasi-random arrangements was 0 to 8% in e33, 1 to 12% in d33f and 0 to 5% in ε33."], "phases": {"wurtzite": {"static_permittivity_33": {"r²SCAN+rVV10": 22.72, "r²SCAN": 21.47, "PBEsol": 24.58, "LDA": 25.98}, "static_permittivity_11": {"r²SCAN+rVV10": 11.95, "r²SCAN": 12.02, "PBEsol": 12.63, "LDA": 12.4}, "optical_permittivity_33": {"r²SCAN+rVV10": 6.41, "r²SCAN": 6.35, "PBEsol": 7.12, "LDA": 7.1}, "optical_permittivity_11": {"r²SCAN+rVV10": 6.1, "r²SCAN": 6.06, "PBEsol": 6.65, "LDA": 6.63}, "e33_C_per_m2": {"r²SCAN+rVV10": 4.26, "r²SCAN": 4.03, "PBEsol": 4.44, "LDA": 4.73}, "e31_C_per_m2": {"r²SCAN+rVV10": -0.65, "r²SCAN": -0.57, "PBEsol": -0.67, "LDA": -0.77}, "e15_C_per_m2": {"r²SCAN+rVV10": -0.06, "r²SCAN": -0.04, "PBEsol": -0.07, "LDA": -0.08}, "d33f_pm_per_V": {"r²SCAN+rVV10": 33.84, "r²SCAN": 32.93, "PBEsol": 38.75, "LDA": 36.82}, "e31f_C_per_m2": {"r²SCAN+rVV10": -4.78, "r²SCAN": -4.5, "PBEsol": -5.29, "LDA": -5.46}, "thickness_coupling_kt2_percent": {"r²SCAN+rVV10": 41.7, "r²SCAN": 41.1, "PBEsol": 44.1, "LDA": 43.1}, "C33_GPa": {"r²SCAN+rVV10": 126, "r²SCAN": 122, "PBEsol": 114, "LDA": 128}, "C11_GPa": {"r²SCAN+rVV10": 251, "r²SCAN": 248, "PBEsol": 243, "LDA": 258}, "C12_GPa": {"r²SCAN+rVV10": 145, "r²SCAN": 137, "PBEsol": 141, "LDA": 155}, "C13_GPa": {"r²SCAN+rVV10": 122, "r²SCAN": 119, "PBEsol": 119, "LDA": 127}, "C44_GPa": {"r²SCAN+rVV10": 105, "r²SCAN": 102, "PBEsol": 99, "LDA": 105}, "sound_speed_along_c_km_per_s": {"r²SCAN+rVV10": 6.79, "r²SCAN": 6.69, "PBEsol": 6.6, "LDA": 6.82}, "gap_eV": {"r²SCAN+rVV10": 2.39, "r²SCAN": 2.51, "PBEsol": 1.98, "LDA": 1.79, "HSE06": 3.19}, "lattice_constants_A": {"r²SCAN+rVV10": [3.484, 4.814], "r²SCAN": [3.485, 4.86], "PBEsol": [3.482, 4.792], "LDA": [3.459, 4.708]}, "what_explains_them_in_r²SCAN+rVV10": {"c_over_a": 1.382, "mean_u": 0.4293, "least_and_most_buckling_of_a_column_A": [0.18, 0.46], "volume_per_cation_site_A3": 25.31, "density_g_per_cm3": 4.681, "by_element": {"Ga": {"coordination": 3.9, "bond_A": 1.982, "bader_charge_e": 1.63, "born_charge_11_33_e": [2.81, 2.97], "shift_against_N_pm_per_MV_per_cm": 0.53, "shift_against_N_pm_per_percent_of_strain": 1.92}, "Sc": {"coordination": 4.2, "bond_A": 2.127, "bader_charge_e": 1.9, "born_charge_11_33_e": [3.07, 3.53], "shift_against_N_pm_per_MV_per_cm": 0.85, "shift_against_N_pm_per_percent_of_strain": 2.64}, "N": {"coordination": 4.0, "bond_A": 2.044, "bader_charge_e": -1.77, "born_charge_11_33_e": [-2.94, -3.25]}}, "mean_stress_in_the_plane_GPa": 4.9, "effective_polar_frequency_11_33_per_cm": [510, 339], "ions'_part_of_the_permittivity_33": {"linear": 16.31, "between fields of ±1 MV/cm": 16.37}, "with_the_ions_clamped": {"e33_C_per_m2": -0.49, "C33_GPa": 301}, "ions'_part_of_e33_C_per_m2": {"linear": 4.75, "between strains of ±0.5%": 4.74}}, "second_code": {"method": "VASP 6.6.1, in r²SCAN+rVV10 at 600 eV on a shifted 2×2×2 k-mesh, from its own forces, stresses and Berry phases at our DFT code's structure, with the ions free only along our DFT code's patterns of shifts", "no_result": "VASP's electrons didn't converge."}}}, "changes": {"from": "GaN with Sc on 50% of the cation sites, as a (0001) film at 0% biaxial strain", "the wurtzite phase's static permittivity along c": {"r²SCAN+rVV10": 7.12, "r²SCAN": 6.14, "PBEsol": 8.11, "LDA": 9.37, "methods_agree_on_the_sign": "yes"}, "the wurtzite phase's e33, in C/m²": {"r²SCAN+rVV10": 1.51, "r²SCAN": 1.51, "PBEsol": 1.68, "LDA": 1.65, "methods_agree_on_the_sign": "yes"}, "the wurtzite phase's d33 with its plane clamped, in pm/V": {"r²SCAN+rVV10": 15.44, "r²SCAN": 16.87, "PBEsol": 19.05, "LDA": 14.48, "methods_agree_on_the_sign": "yes"}, "the wurtzite phase's thickness coupling kt², in %": {"r²SCAN+rVV10": 14.9, "r²SCAN": 18.1, "PBEsol": 17.0, "LDA": 11.2, "methods_agree_on_the_sign": "yes"}, "the wurtzite phase's C33, in GPa": {"r²SCAN+rVV10": -24, "r²SCAN": -35, "PBEsol": -26, "LDA": -10, "methods_agree_on_the_sign": "yes"}}, "r²SCAN+rVV10_structure_of_the_wurtzite_phase": {"cell_A": [[10.453, 0.0, 0.0], [0.0, 12.071, 0.0], [0.0, 0.0, 9.628]], "fractional_positions": {"Ga": "0.9945 0.0021 0.0051; 0.1685 0.2420 0.0079; 0.9996 0.0114 0.5051; 0.1502 0.2566 0.5064; 0.9944 0.1753 0.7628; 0.1594 0.4110 0.7631; 0.9922 0.6638 0.2572; 0.9912 0.4923 0.5120; 0.9970 0.6604 0.7522; 0.3394 0.1760 0.2672; 0.5003 0.4103 0.2666; 0.5139 0.2486 0.5150; 0.5129 0.9202 0.2573; 0.5039 0.9215 0.7528; 0.8337 0.2508 0.0100; 0.6710 0.0072 0.5117; 0.8326 0.2502 0.5076; 0.6745 0.1693 0.7647; 0.8295 0.4136 0.7609; 0.6615 0.4923 0.0093; 0.8319 0.9106 0.2660; 0.6798 0.4997 0.5056; 0.8306 0.7372 0.5114; 0.6751 0.6604 0.7656", "Sc": "0.9978 0.1634 0.2418; 0.1600 0.4121 0.2361; 0.9941 0.4973 0.9864; 0.1604 0.7520 0.9972; 0.1596 0.9218 0.2445; 0.1526 0.7492 0.4904; 0.1639 0.9242 0.7424; 0.3367 0.0086 0.0020; 0.4986 0.2545 0.9864; 0.3413 0.0041 0.4839; 0.3291 0.1714 0.7299; 0.5087 0.4201 0.7313; 0.3366 0.4949 0.9931; 0.5012 0.7521 0.9869; 0.3345 0.6673 0.2487; 0.3250 0.4909 0.4900; 0.5132 0.7518 0.4998; 0.3281 0.6654 0.7368; 0.6774 0.9978 0.9885; 0.6648 0.1636 0.2414; 0.8287 0.4176 0.2460; 0.8406 0.7530 0.9901; 0.6700 0.6648 0.2356; 0.8395 0.9193 0.7273", "N": "0.9829 0.9938 0.2102; 0.1772 0.2378 0.2110; 0.9940 0.1704 0.4578; 0.1469 0.4132 0.4551; 0.0018 0.0210 0.7071; 0.1475 0.2574 0.7081; 0.9979 0.1686 0.9690; 0.1641 0.4028 0.9737; 0.9940 0.5090 0.2006; 0.1560 0.7477 0.2283; 0.9849 0.6532 0.4637; 0.1574 0.9251 0.4683; 0.9966 0.4945 0.7219; 0.1524 0.7493 0.7153; 0.0015 0.6642 0.9534; 0.1609 0.9271 0.9742; 0.3467 0.0091 0.2314; 0.4925 0.2549 0.2096; 0.3351 0.1836 0.4784; 0.5137 0.4118 0.4783; 0.3425 0.9969 0.7087; 0.5149 0.2460 0.7227; 0.3247 0.1734 0.9462; 0.5078 0.4223 0.9469; 0.3396 0.4929 0.2288; 0.5006 0.7601 0.2177; 0.3334 0.6670 0.4784; 0.5198 0.9235 0.4635; 0.3189 0.4914 0.7174; 0.5142 0.7504 0.7251; 0.3300 0.6660 0.9676; 0.5020 0.9211 0.9556; 0.6752 0.9891 0.2080; 0.8322 0.2507 0.2106; 0.6710 0.1668 0.4621; 0.8336 0.4114 0.4640; 0.6645 0.0086 0.7190; 0.8313 0.2524 0.7127; 0.6765 0.1706 0.9720; 0.8203 0.4091 0.9658; 0.6509 0.4913 0.2116; 0.8424 0.7545 0.2089; 0.6767 0.6585 0.4554; 0.8353 0.9154 0.4762; 0.6835 0.5058 0.7081; 0.8339 0.7388 0.7171; 0.6715 0.6545 0.9745; 0.8482 0.9206 0.9419"}}, "run_times": ["one phase's search with PET-MAD, and its r²SCAN+rVV10 relaxations in our DFT code (96 atoms): 161 s on 4 vCPUs (AMD EPYC).", "one phase's search with PET-MAD, and its r²SCAN+rVV10 relaxations in our DFT code (96 atoms): 159 s on 8 vCPUs (AMD EPYC).", "one phase's r²SCAN+rVV10 relaxations in our DFT code as a clamped film, with starts and steps from PET-MAD (96 atoms): 175 s on 8 vCPUs (AMD EPYC).", "r²SCAN+rVV10 relaxations and responses to fields and strains, for 1 phase, in our DFT code (96 atoms): 130 s on one H200.", "the phases relaxed again in r²SCAN, in our DFT code, with steps from PET-MAD (96 atoms): 174 s on 8 vCPUs (AMD EPYC).", "r²SCAN relaxations and responses to fields and strains, for 1 phase, in our DFT code (96 atoms): 82 s on one H200.", "the phases relaxed again in PBEsol, in our DFT code, with steps from PET-MAD (96 atoms): 88 s on 8 vCPUs (AMD EPYC).", "PBEsol relaxations and responses to fields and strains, for 1 phase, in our DFT code (96 atoms): 71 s on one H200.", "the phases relaxed again in LDA, in our DFT code, with steps from PET-MAD (96 atoms): 117 s on 8 vCPUs (AMD EPYC).", "LDA relaxations and responses to fields and strains, for 1 phase, in our DFT code (96 atoms): 57 s on one H200.", "HSE06 single points in our DFT code, with a search for lower electronic states (96 atoms): 19 s on one H200."]}